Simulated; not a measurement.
{"capacitor": "A film of wurtzite AlN (0001), 12 cation planes thick, at the polar bulk's lattice, between W(110) electrodes", "model": "It's a periodic stack at 0 K, which starts as one domain with abrupt, coherent interfaces, though the search may move their outermost anions. One slab of the electrode joins the film's top to the next image's bottom, which shorts the capacitor. The cell's area is 41.6 Å², each plane has 5 of the film's cations, and the electrodes are strained onto it. Unless a change is named, the film starts stoichiometric, in whole bilayers. Polarisation is counted from the flat, layered form's, so it points to the metal-polar face.", "method": "Plane-wave PAW DFT in VASP 6.6.1 at 520 eV, with 4 irreducible k-points, Gaussian smearing of 0.15 eV and no spin. For each face the learned potential PET-MAD proposed structures, from a basin-hopping search of the registry and the outermost atoms' places, at one orientation of the electrode. Where it found several low ones, they were ranked by three DFT steps each, in a film of 6 cation planes whose middle was held as in the bulk. The whole stack's atoms and its third cell vector were then relaxed in r²SCAN+rVV10, with PET-MAD proposing the steps. Every other method is a single point on that structure. A barrier is the distance from the Fermi level to the film's band edge, extrapolated to its outermost cations along the straight line of the electrostatic potential at its middle's atoms, whose slope is the field. In a polar (001) fluorite that line is fitted with a tail from each face, which falls to 31% a plane, so its field is the one that the middle would have without the faces' distortions. r²SCAN+rVV10's edges are those of a crystal that repeats the film's middle, on a Γ-centred mesh and without spin–orbit coupling. Each other method's edges are those, moved by its difference from r²SCAN+rVV10 in the bulk. r²SCAN+rVV10, PBEsol, LDA and RPBE, whose gaps are too small, are each self-consistent in the whole stack, as is TASK, whose gap is wider. The values with HSE06's edges keep r²SCAN+rVV10's potential and Fermi level in the stack. The polarisation is the Berry phase of the crystal that repeats the middle, and the displacement field adds the electrons' response to the film's field, by PBEsol's optical permittivity. A layer's offset is null where it lacks a fifth or more of the bulk's anions. A contact is a pair within 1.2 times the sum of its covalent radii, and isn't a bond where anions lie between two metals.", "known_errors": "These ideal interfaces miss our marks against measured ones, which are rough, oxidised and full of defects. Our 52 barriers with HSE06's edges are a mean of 0.6 eV (28%) off, counting three that we couldn't calculate as wholly wrong, and their changes between electrodes 0.47 eV (94%), with 71% of signs right. In GaN the Fermi level always came out too near the valence band, by up to 1.2 eV. In our own tests, HSE06 in the whole stack differed from its edges alone by a mean of 0.15 eV, and by up to 0.7 (25%). An electrode twice as thick moved two stacks' barriers by up to 0.07 eV (3%), and Quantum ESPRESSO matched VASP's PBEsol barriers to a mean of 0.01 eV (under 1%). The barriers' changes on switching also miss our mark. Eight are a mean of 0.7 eV (130%) from measured ones, which is worse than guessing no change. SrRuO₃'s screening length on BaTiO₃ is 2.1 and 3.4 times two measured ones. An electrode twice as thick moved two stacks' changes by 0.05 eV (14 and 10%). Faces of nearly the same energy can have very different barriers, and the search can miss a lower one. Between HfO₂, Hf₀.₅Zr₀.₅O₂ and ZrO₂ on one electrode, beyond the usual shift between those films, 30% of the barriers differed by over 0.25 eV (14% of their mean), and the worst by 2.5 eV, which can reverse the change on switching. So such a difference may come from the face that was found, and not from the film or electrode.", "numerical_checks": "The relaxation took 7 DFT points, and left a largest force of 0.033 eV/Å. A single point with spin ended with no moment over 0.05 µB. A finer k-mesh moves PBEsol's barriers by up to 0.044 eV (1.0% of its gap), and the voltage across the film from 0.809 to 0.736 V (by 9%).", "the_film's_bulk": {"lattice": "stress-free", "atoms_in_its_cell": 4, "that_cell's_r²SCAN+rVV10_edges_A": [3.101, 3.101, 4.968], "angles_deg": [90.0, 90.0, 120.0], "gaps_eV": {"r²SCAN+rVV10": 4.93, "PBEsol": 4.22, "LDA": 4.32, "RPBE": 4.34, "TASK": 6.01, "HSE06": 5.67}, "the_polar_phase's_r²SCAN+rVV10_polarisation_across_the_film_uC_per_cm2": 135.2, "its_PBEsol_optical_permittivity": 4.7}, "the_electrodes": {"crystal": "bcc W", "face": "W(110)", "r²SCAN+rVV10_bulk_a_b_c_A": [3.153, 3.153, 3.153], "principal_strains_to_fit_the_film_percent": [0.4, -1.7], "atomic_planes": 5, "atoms_in_its_first_plane": {"W": 6}}, "on_switching": {"about": "The downward state is the upward one inverted. Each polarity has its own lowest interfaces, so these include any change in their bonding or registry, which a real electrode may not follow. The effective screening length is ε₀ times the barrier's change over the displacement field's, and is negative where that bonding outweighs the imperfect screening.", "either_electrode": {"electron_barrier_with_the_polarisation_pointing_away_less_towards_it_eV": {"r²SCAN+rVV10": -0.87, "PBEsol": -0.81, "LDA": -0.8, "RPBE": -0.85, "TASK": -0.91, "the_methods_agree_in_sign": "yes", "PBEsol_on_a_finer_k-mesh": -0.74}, "r²SCAN+rVV10_effective_screening_length_A": -0.028}}, "polarised_upwards": {"outcome": "It stays polar, with 101% of the bulk's polarisation across its middle.", "between_the_outermost_cation_planes_A": 27.39, "barriers_at_the_bottom_and_top_eV": {"HSE06's edges on r²SCAN+rVV10's line-up": {"for_electrons": [2.18, 3.06], "for_holes": [3.5, 2.63]}, "r²SCAN+rVV10": {"for_electrons": [2.09, 2.97], "for_holes": [2.85, 1.98]}, "PBEsol": {"for_electrons": [1.67, 2.48], "for_holes": [2.56, 1.75]}, "LDA": {"for_electrons": [1.76, 2.57], "for_holes": [2.57, 1.77]}, "RPBE": {"for_electrons": [1.73, 2.58], "for_holes": [2.62, 1.78]}, "TASK": {"for_electrons": [2.85, 3.75], "for_holes": [3.18, 2.27]}, "PBEsol_on_a_finer_k-mesh": {"for_electrons": [1.72, 2.45], "for_holes": [2.52, 1.78]}}, "upward_field_in_the_film_MV_per_cm": {"r²SCAN+rVV10": 3.2, "PBEsol": 3.0, "LDA": 2.9, "RPBE": 3.1, "TASK": 3.3}, "r²SCAN+rVV10_in_the_middle": {"upward_polarisation_of_its_structure_at_no_field_uC_per_cm2": 136.6, "upward_displacement_field_uC_per_cm2": 138.0, "strain_across_the_film_percent": 0.1}, "r²SCAN+rVV10_cation_planes_from_the_bottom": {"height_A": [0.0, 2.48, 4.97, 7.46, 9.95, 12.43, 14.92, 17.41, 19.89, 22.38, 24.86, 27.39], "cations'_offset_above_their_layer's_anions_A": [0.6, 0.59, 0.6, 0.6, 0.6, 0.6, 0.6, 0.6, 0.59, 0.59, 0.6, 0.63], "that_offset_in_the_bulk_A": [0.59, 0.59, 0.59, 0.59, 0.59, 0.59, 0.59, 0.59, 0.59, 0.59, 0.59, 0.59], "states_at_the_Fermi_level_per_eV_and_cation": [0.011, 0.00092, 9.8e-05, 9.8e-06, 9.5e-07, 1.7e-07, 6.8e-07, 4.8e-06, 4.2e-05, 0.00054, 0.0038, 0.021], "cations'_mean_Bader_charge_e": [2.39, 2.4, 2.4, 2.4, 2.4, 2.4, 2.4, 2.4, 2.4, 2.4, 2.39, 2.2]}, "r²SCAN+rVV10_interfaces": {"bottom": {"outermost_cations_to_the_electrode's_first_plane_A": 2.62, "that_plane's_buckling_A": 0.05, "outermost_non-metals'_heights_beyond_those_cations_A": {"N": [0.46, 0.47, 0.63, 0.68, 0.73]}, "contacts_from_the_film_to_the_electrode": [{"pair": "N–W", "per_nm2": 21.6, "shortest_and_mean_A": [2.15, 2.39]}, {"pair": "Al–W", "per_nm2": 24.0, "shortest_and_mean_A": [2.73, 3.0]}], "Bader_charge_of_the_electrode's_nearer_half_e_per_nm2": 4.08, "outermost_non-metals'_mean_Bader_charges_e": {"N": -2.16}, "search": "Of 192 structures relaxed on PET-MAD, no other was distinct and low enough to try in DFT."}, "top": {"outermost_cations_to_the_electrode's_first_plane_A": 2.59, "that_plane's_buckling_A": 0.1, "outermost_non-metals'_heights_beyond_those_cations_A": {"N": [-0.66, -0.65, -0.64, -0.62, -0.6]}, "contacts_from_the_film_to_the_electrode": [{"pair": "Al–W", "per_nm2": 26.4, "shortest_and_mean_A": [2.75, 3.01]}], "Bader_charge_of_the_electrode's_nearer_half_e_per_nm2": -4.54, "outermost_non-metals'_mean_Bader_charges_e": {"N": -2.39}, "search": "PET-MAD relaxed 192 structures, and DFT tried 2. In J/m² over the chosen one they had 0.01, 0.00 in r²SCAN+rVV10, roughly, and -0.30, 0.00 on PET-MAD."}}, "r²SCAN+rVV10_structure": {"formula": "N60Al60W30", "cell_A": [[0.0, 5.371, 0.0], [-7.752, 2.685, 0.0], [4.264, -0.872, 41.523]], "only_these_atoms_are_printed": "those from 0.7 Å inside the outermost cations' planes to 3.7 Å outside", "atoms_x_y_z_A": "W -7.05 5.02 -2.65; W -7.01 7.65 -2.64; W -1.93 4.00 -2.61; W -1.83 1.28 -2.61; W -4.47 3.31 -2.61; W -4.46 6.00 -2.59; N -6.12 3.51 -0.73; N -7.63 6.28 -0.68; N -3.04 3.58 -0.63; N -1.50 0.91 -0.47; N -4.55 6.21 -0.46; Al -1.47 2.69 -0.03; Al -6.10 5.33 -0.02; Al -7.69 2.69 0.00; Al -3.02 5.35 0.02; Al -4.56 2.62 0.03; N -4.59 2.68 26.74; N -1.46 2.64 26.74; N -3.01 5.34 26.75; N -6.10 5.38 26.77; N -7.68 2.67 26.80; Al -3.03 3.52 27.36; Al -4.53 6.28 27.38; Al -7.67 6.24 27.39; Al -6.14 3.60 27.40; Al -1.48 0.87 27.43; W -0.18 5.02 29.92; W -2.83 1.46 29.98; W -5.37 5.86 29.98; W -0.24 2.35 30.00; W -5.29 3.16 30.00; W -2.76 4.15 30.03"}}, "run_times": ["r²SCAN+rVV10 relaxation of the film's bulk crystal in VASP (4 atoms): 126 s on 32 vCPUs (AMD EPYC).", "r²SCAN+rVV10, PBEsol, LDA, RPBE, TASK band edges of the film's bulk crystal in VASP (4 atoms): 22 s on 32 vCPUs (AMD EPYC).", "HSE06 band edges of the film's bulk crystal in VASP (4 atoms): 49 s on 32 vCPUs (AMD EPYC).", "r²SCAN+rVV10 Berry phases and PBEsol optical permittivity of the film's bulk crystal in VASP (4 atoms): 206 s on 32 vCPUs (Intel Xeon).", "r²SCAN+rVV10 relaxation of an electrode's bulk crystal in VASP (2 atoms): 181 s on 16 vCPUs (AMD EPYC).", "search for an interface's structure with the learned potential PET-MAD, 2 runs (70 atoms): 267 to 403 s each on 32 vCPUs (AMD EPYC).", "first relaxation of a capacitor with the learned potential PET-MAD, 3 runs (90 to 150 atoms): 15 to 28 s each on 8 vCPUs (AMD EPYC, Intel Xeon).", "r²SCAN+rVV10 relaxation of a capacitor in VASP, with steps from PET-MAD, 3 runs (90 to 150 atoms): 785 to 2,963 s each on 32 vCPUs (AMD EPYC, Intel Xeon).", "r²SCAN+rVV10 single point of a capacitor in VASP, with Bader charges by critic2 (150 atoms): 423 s on 32 vCPUs (AMD EPYC).", "PBEsol, LDA, RPBE single points of a capacitor in VASP (150 atoms): 458 s on 32 vCPUs (Intel Xeon).", "PBEsol single point of a capacitor in VASP (150 atoms): 528 s on 32 vCPUs (AMD EPYC).", "r²SCAN+rVV10 single point of a capacitor with spin in VASP (150 atoms): 1,939 s on 32 vCPUs (AMD EPYC).", "TASK single point of a capacitor in VASP (150 atoms): 668 s on 32 vCPUs (AMD EPYC).", "r²SCAN+rVV10 band edges and Berry phase of a crystal that repeats the film's middle in VASP (4 atoms): 77 s on 32 vCPUs (AMD EPYC)."]}